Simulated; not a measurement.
{"step": "Cu(C2H5)* + H* → Cu* + C2H6*", "face": "θ-CuAl₂(101)", "about": "Part of a network of reactions for the thermal atomic layer deposition of CuAl2 on itself. The slab was cut from the crystal at rev-vdW-DF2's lattice (a = 6.044, c = 4.870 Å), and is 6.3 Å thick, with its lowest 42% of atoms held and Al and Cu outermost. In rev-vdW-DF2 its surface energy is 20% above that of the lowest face that was tried, (001), at chemical potentials midway between those of the film's equilibria with its two neighbouring solids. In rev-vdW-DF2's tests of this slab with Cl, CO and an adatom, a finer k-mesh than the energies' moved an energy of adsorption by up to 0.03 eV (2.5%), a wider cell (where the site was the same) by 0.01 eV (1.1%), and more held layers by 0.11 eV (10.4%), where the percentages are of those energies' mean size. By rev-vdW-DF2's static energies this ending would take up more Al even at the film's Al-poor limit, so a lone fragment here binds to a face that would probably be partly covered. The film is taken to be this form of the crystal, though it may grow in another, or be amorphous.", "method": "Plane-wave PAW DFT in our DFT code. rev-vdW-DF2 made the structures and vibrations, from starts that learned potentials proposed, and r²SCAN+rVV10, optB88-vdW and RPBE are single points on those structures. optB88-vdW is close kin to rev-vdW-DF2, so their agreement shows little, and RPBE has no dispersion, so it binds large fragments too weakly. A star marks what is adsorbed. Each fragment is alone in its cell on a clean face, where a film that grows is crowded and rough. Energies are electronic, with no zero-point energy unless they say so. The slab is Al48Cu24, with its lowest 30 atoms held, in a cell of 1.41 nm² by 25 Å, with a dipole correction. Its k-mesh is 2×2 shifted for structures and 3×3 shifted for energies, which are extrapolated from a Gaussian smearing of 0.2 eV. Each energy had a search for lower electronic states. rev-vdW-DF2's also tested for a magnet, and the other methods have spin only where it found one. Wavenumbers are with the slab held still, so by the reduced mass the stretch of a bond to one of its atoms is too low, by up to about half where that atom is much the lighter. Reactants and products are each at their lowest found, and apart, from runs that aren't among those timed here. Atoms count as bonded within 1.22 times the sum of their covalent radii plus 0.1 Å, and hollows of different stacking aren't told apart.", "search": "The learned potential PET-MAD began 18 scans and 40 guesses with the bonds half made, and refined the lowest, which it also tried at 24 other places. Another learned potential climbed from 32 copies of the lowest tops. DFT tried 1 of the lowest paths, and a lower one may exist. Moves between sites and conformers are taken to be faster than the step. One calculator jumped between all these structures, which is the likely cause of any warning on its trajectory's energy.", "known_errors": ["Against 15 barriers of small molecules on Ru, Rh, Ir and NiAl, derived from measurements (three are those of functionals that match molecular beams, one of them RPBE), the mean absolute error was 0.41 eV (46% of the mean size) in rev-vdW-DF2, 0.50 (55%) in r²SCAN+rVV10, 0.35 (39%) in optB88-vdW and 0.16 (18%) in RPBE. On average rev-vdW-DF2 put the 7 from the gas 0.56 eV (77%) too low, the 5 splittings on the surface 0.29 eV (31%) too low and the 3 recombinations 0.28 eV (22%) too high. In rev-vdW-DF2, 29 differences between them of over 0.2 eV (0.87 on average) were 58% off, and 86% had the right sign. So rev-vdW-DF2 missed our pass mark (0.2 eV and 25%, with differences under 50% off and 85% right in sign). RPBE met it. Trends between faces are barely tested. No measured case had a halogen, a precursor or a large ligand, or was on Mo or a silicide.", "In all 26 whole reactions that were checked against tabulated enthalpies (of metal halides, carbonyls and RuO₄), all four methods put the way from the gaseous precursor to the film too far uphill, by a mean 1.6 to 1.9 eV a molecule (47% to 57% of the mean size). Their spread doesn't show this error, and how it's shared among the steps is unknown.", "A random 162 steps were searched again on PET-MAD alone, about three times as hard and from another seed. In rev-vdW-DF2 its top was over 0.1 eV lower (about 14% of a typical barrier) in 24, and that much higher in 11. Only 10 of the lower ones were converged saddles that lead to the products, and those were at most 0.5 eV lower.", "As a test of the program alone, VASP made r²SCAN+rVV10 single points on the same structures for 1099 steps of smaller fragments without spin. Its barriers differed from our DFT code's by a mean 0.004 eV (0.6% of their mean size), and by at most 0.03."], "outcome": "The top is a saddle that was converged on DFT's forces, with a negative curvature along its mode. DFT relaxations from its two sides gave the structures before and after it. Those could stop at 0.05 eV/Å, so either may be a shelf and no true minimum.", "top_above_the_reactants_eV": {"rev-vdW-DF2": 1.04, "r²SCAN+rVV10": 1.27, "optB88-vdW": 1.09, "RPBE": 1.0, "range": "0.27 eV, 25% of their mean size (0.23 eV without RPBE)"}, "reaction_energy_eV": {"rev-vdW-DF2": -0.45, "r²SCAN+rVV10": -0.17, "optB88-vdW": -0.5, "RPBE": -0.76, "range": "0.59 eV, 126% of their mean size (0.33 eV without RPBE)", "signs": "agree"}, "rates": {"about": "By transition-state theory, at kT/h over the highest in free energy of the top and the two sides, with no tunnelling, diffusion or count of equivalent paths. Where two fragments meet, a constant is per site, and is to be multiplied by both coverages. The adsorbate's atoms vibrate harmonically on a rigid slab, with imaginary modes and those under 50 cm⁻¹ raised to that, which understates the entropy of what is loosely bound.", "°C": [200, 300, 400], "forward": {"rev-vdW-DF2_zero_point_change_to_the_top_eV": -0.03, "rev-vdW-DF2_prefactor_over_the_top_at_300_°C_per_s": "2.3e+13", "log10_rate_constant_per_s": {"rev-vdW-DF2": [2.5, 4.5, 5.8], "r²SCAN+rVV10": [0.1, 2.5, 4.1], "optB88-vdW": [2.0, 4.1, 5.5], "RPBE": [2.9, 4.8, 6.1], "range": [2.8, 2.3, 2.0], "range_without_RPBE": [2.4, 2.0, 1.7]}}, "backward": {"rev-vdW-DF2_zero_point_change_to_the_top_eV": -0.17, "rev-vdW-DF2_prefactor_over_the_top_at_300_°C_per_s": "2.6e+11", "log10_rate_constant_per_s": {"rev-vdW-DF2": [-2.7, -0.2, 1.6], "r²SCAN+rVV10": [-2.1, 0.3, 2.0], "optB88-vdW": [-3.7, -1.0, 0.9], "RPBE": [-5.6, -2.6, -0.5], "range": [3.5, 2.9, 2.5], "range_without_RPBE": [1.6, 1.3, 1.1]}}}, "in_rev-vdW-DF2": {"apart": {"Cu(C2H5)*": "Cu to 5 Al and 1 Cu; C to 1 Al", "H*": "H to 1 Al and 1 Cu", "Cu*": "Cu to 5 Al and 1 Cu", "C2H6*": "no bond to the slab"}, "along_the_path": {"before": {"eV_against_the_top_on_the_structures_mesh": -0.74, "parting_Cu1–C2_Å": 2.13, "forming_C2–H9_Å": 3.23, "bonded": "Cu to 5 Al and 1 Cu; C to 1 Al; H to 1 Al and 1 Cu"}, "top": {"eV_against_the_top_on_the_structures_mesh": 0.0, "parting_Cu1–C2_Å": 2.12, "forming_C2–H9_Å": 1.8, "bonded": "Cu to 5 Al and 1 Cu; H to 1 Cu"}, "after": {"eV_against_the_top_on_the_structures_mesh": -1.47, "parting_Cu1–C2_Å": 3.45, "forming_C2–H9_Å": 1.11, "bonded": "Cu to 5 Al and 1 Cu"}}, "at_the_top": {"bonds_to_the_slab_Å": {"Cu1–Al(s)": [2.46, 2.54, 2.57, 2.79, 2.86], "Cu1–Cu(s)": [2.61], "H9–Cu(s)": [1.79]}, "own_bonds_Å": {"Cu1–C2": 2.12, "C2–H3": 1.1, "C2–H4": 1.1, "C2–C5": 1.51, "C5–H6": 1.1, "C5–H7": 1.1, "C5–H8": 1.1, "Cu1–H9": 1.58}, "bader_charge_e": -0.84, "bader_charges_e": {"Cu1": -0.61, "C2": -0.17, "H3": 0.02, "H4": 0.01, "C5": 0.03, "H6": -0.01, "H7": -0.01, "H8": 0.0, "H9": -0.1}, "work_function_eV": {"clean": 4.6, "with_it": 4.38}, "d_band_centre_of_the_bonded_atoms_when_clean_eV": -3.3, "largest_move_of_a_slab_atom_Å": 0.17, "wavenumbers_cm-1": "727i 56 59 74 111 126 135 188 240 329 415 702 875 942 1012 1097 1193 1356 1407 1426 1435 1513 2904 2951 2965 2982 3015", "structure_Å": "Cu1 0.00 0.00 0.38; C2 0.22 -0.28 2.48; H3 -0.84 -0.09 2.67; H4 0.80 0.54 2.94; C5 0.68 -1.65 2.93; H6 1.71 -1.87 2.61; H7 0.04 -2.45 2.54; H8 0.67 -1.71 4.04; H9 1.38 0.06 1.14; Al(s) 0.51 0.38 -1.99; Al(s) 1.56 -2.10 -0.77; Al(s) -1.51 1.83 -0.62; Cu(s) 2.52 0.25 -0.23; Al(s) -1.95 -1.58 -0.02; Al(s) 1.25 2.46 -0.05"}}, "run_times": ["a search for a fragment's poses with the learned potential PET-MAD (80 atoms): 772 s on 16 vCPUs (AMD EPYC).", "a search for a step's saddles with the learned potential PET-MAD (81 atoms): 1,637 s on 16 vCPUs (AMD EPYC).", "rev-vdW-DF2 search for a saddle and its ends in our DFT code, with the learned potential PET-MAD choosing the steps (81 atoms): 1,059 s on 16 vCPUs (Intel Xeon).", "rev-vdW-DF2 relaxation of a slab in our DFT code (72 atoms): 53 s on 16 vCPUs (Intel Xeon).", "rev-vdW-DF2 single point on a slab in our DFT code, with a search for lower electronic states, 3 runs (72 to 81 atoms): 18 to 450 s each on 16 vCPUs (AMD EPYC, Intel Xeon).", "r²SCAN+rVV10 single point on a slab in our DFT code, with a search for lower electronic states, 2 runs (72 to 81 atoms): 147 to 322 s each on 16 vCPUs (Intel Xeon).", "optB88-vdW single point on a slab in our DFT code, with a search for lower electronic states, 2 runs (72 to 81 atoms): 32 to 68 s each on 16 vCPUs (AMD EPYC, Intel Xeon).", "RPBE single point on a slab in our DFT code, with a search for lower electronic states, 2 runs (72 to 81 atoms): 25 to 27 s each on 16 vCPUs (AMD EPYC).", "searches for saddles and their ends with a learned potential, and not DFT (81 atoms): 26 s on one shared H100.", "rev-vdW-DF2 force constants of an adsorbate by finite differences in our DFT code, 2 runs (81 atoms): 337 to 793 s each on 16 vCPUs (AMD EPYC, Intel Xeon)."]}